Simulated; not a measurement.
{"material": "Fm-3m ZrC(100) on P-6m2 TaN(10-10)", "family": "joints between two conductors", "design": {"substrate": "TaN P-6m2", "film": "ZrC", "fit": 1}, "method": "One abrupt interface between two stoichiometric slabs in vacuum, at 0 K, with the film strained to the substrate. Indices are on the axes of each space group's standard setting. Each crystal was relaxed beforehand in r²SCAN+rVV10 in VASP. The learned potential PET-MAD ranked its faces and endings, and with D3 chose the arrangement, and but for magnetic metals and some other magnets set the film's thinning and inner displacements and each slab's far face, which DFT holds as they are. r²SCAN+rVV10 in our DFT code (PAW, 480 eV, dipole correction) relaxed up to 6 Å on each side of the interface, and the same atoms of each slab alone, for up to three pairs of endings. The values are those of the pair with the highest work of separation less the cost of its two cuts, which is the potential's less what the bare slabs gain in DFT.", "check_against_measurements": {"summary": "The works were compared with published values for 30 pairs. The 6 pairs of solid elements, whose values rest on estimated surface energies, were 0.27 J/m² off (root mean square), but the 24 of a metal on a carbide, nitride or boride, mostly measured as liquid drops and then raised by 28% (the median by which the solid metals' calculated surface energies exceed their liquids' measured surface tensions), were 1.3 J/m² too high on average, and their differences hardly beat predicting none (1.15 against 1.26 J/m²). The work functions of 41 faces, nearly all of elements, were 0.31 eV off, and 0.11 eV too low on average. Works between other compounds, and the distance, are unchecked. About a fifth of the library was added after this comparison: most of its magnets, ordered alloys and semimetals, every crystal of over 24 atoms, and those with Pr, Nd or a noble gas.", "properties": {"work of separation": {"bar": "missed, with an error in a change of 1.18 J/m², against a bar of 0.45 and 1.44 for predicting no change", "least_change_taken_as_resolved": "1.45 J/m²"}, "contact potential": {"bar": "missed, with an error in a change of 0.41 eV, against a bar of 0.30 and 0.82 for predicting no change", "least_change_taken_as_resolved": "0.45 eV"}}}, "warnings": ["Nothing tests how far the two crystals would react in time, or whether this interface could be grown. Other faces, endings or oxygen contents can give very different values."], "substrate": {"formula": "TaN", "space_group": "P-6m2", "lattice_lengths_A": [2.931, 2.931, 2.881], "face": "(10-10)", "cells_in_the_ending": 1, "outer_planes_before_relaxing": "N, Ta at 0.8 Å, N at 2.5 Å", "on_the_relaxed_bare_face": "each element's outermost atom lies at a depth of 0.0 Å for N and 0.6 Å for Ta", "bare_work_function_eV": 5.44}, "film": {"formula": "ZrC", "space_group": "Fm-3m", "lattice_lengths_A": [4.705, 4.705, 4.705], "face": "(100)", "cells_in_the_ending": 1, "outer_planes_before_relaxing": "ZrC, ZrC at 2.4 Å", "on_the_relaxed_bare_face": "each element's outermost atom lies at a depth of 0.0 Å for C and 0.1 Å for Zr", "note": "The lattice lengths are the unstrained crystal's, and the bare levels the strained film's.", "bare_work_function_eV": 4.09}, "fit": "4 cells of ZrC(100) on 5 of TaN(10-10), with [01-1] along [1-21-6], in 42.2 Å² and 90 atoms; the film is strained by −1.5% and −3.2% in the plane and +1.0% along its normal", "values": {"work_of_separation_J_per_m2": 1.2, "shortest_distance_across_A": 1.46, "contact_potential_eV": -1.34}, "standard_errors": {}, "definitions": {"work_of_separation_J_per_m2": "The energy to part the interface into two relaxed slabs, with the film still strained.", "shortest_distance_across_A": "The shortest distance between an atom of the substrate and one of the film.", "contact_potential_eV": "The film's work function less the substrate's, on the bare faces that join."}, "search": ["the learned potential PET-MAD, with D3's dispersion, relaxed 32 placings, and has a work of separation of 1.39 J/m² for this one", "TaN ends, before relaxing and in one cell of its face, in N, Ta at 0.8 Å, N at 2.5 Å", "ZrC ends, before relaxing and in one cell of its face, in ZrC, ZrC at 2.4 Å"], "other_endings": [], "bonding": "shortest distance across 1.46 Å (C–N, the film's atom first); contacts within 1.17 times their covalent radii and 0.7 Å of both atoms' shortest: C–N 2.4 per nm² at 1.46 Å, Zr–N 9.5 per nm² at 2.42–2.56 Å, Zr–Ta 4.7 per nm² at 3.21–3.24 Å", "structure": {"cell_A": [[-5.762, 2.93, 0.0], [-2.881, -5.861, 0.0], [0.0, 0.0, 35.84]], "symbols": "Ta N Ta N Ta N Ta N Ta N Ta N Ta N Ta N Ta N Ta N Ta N Ta N Ta N Ta N Ta N Ta N Ta N Ta N Ta N Ta N Ta N Ta N Ta N Ta N Ta N Zr C Zr C Zr C Zr C Zr C Zr C Zr C Zr C Zr C Zr C Zr C Zr C Zr C Zr C Zr C Zr C Zr C Zr C Zr C Zr C", "substrate_atoms": 50, "positions_from_the_learned_potential_A": [[-5.76, 0.0, 6.62], [-4.32, -1.46, 7.45], [-5.76, -1.46, 9.14], [-4.32, -2.93, 9.99], [-5.76, -0.0, 11.67], [-4.32, -1.47, 12.52], [-5.76, -1.46, 14.22], [-4.33, -2.94, 15.03], [-5.77, -2.93, 16.82], [-4.29, -1.52, 17.44], [-2.88, -5.86, 6.62], [-4.32, 1.47, 7.45], [-5.76, 1.47, 9.14], [-4.32, -0.0, 9.99], [-5.76, 2.93, 11.67], [-4.32, 1.47, 12.52], [-5.76, 1.46, 14.22], [-4.31, -0.0, 15.05], [-5.73, -0.01, 16.79], [-4.34, 1.52, 17.45], [-2.88, 0.0, 6.62], [-1.44, -1.46, 7.45], [-2.88, -1.46, 9.14], [-1.44, -2.93, 9.99], [-2.88, -0.0, 11.67], [-1.44, -1.47, 12.52], [-2.88, -1.47, 14.22], [-7.19, 0.01, 15.06], [-2.9, -2.98, 16.75], [-1.43, -1.48, 17.58], [-5.76, -2.93, 6.62], [-4.32, -4.39, 7.45], [-5.76, -4.4, 9.14], [-1.44, -0.0, 9.99], [-5.76, -2.93, 11.67], [-4.32, -4.4, 12.52], [-2.88, 1.46, 14.21], [-1.45, -0.01, 15.04], [-2.89, -0.03, 16.79], [-4.38, -4.43, 17.4], [-2.88, -2.93, 6.62], [-7.2, -1.46, 7.45], [-2.88, -4.4, 9.14], [-7.2, -2.93, 9.99], [-2.88, -2.93, 11.67], [-7.2, -1.47, 12.52], [-2.88, -4.39, 14.21], [-7.2, -2.92, 15.04], [-8.63, -2.91, 16.71], [-7.2, -1.4, 17.46], [-5.39, 2.52, 29.14], [-3.23, -4.07, 29.22], [-3.23, -4.07, 26.82], [-5.39, 2.52, 26.86], [-5.39, 2.52, 24.48], [-3.23, -4.07, 24.48], [-3.23, -4.06, 22.1], [-5.4, 2.51, 22.05], [-5.3, 2.5, 19.77], [-3.23, -3.99, 19.87], [-2.51, 1.06, 29.14], [-6.11, -2.61, 29.22], [-6.11, -2.6, 26.82], [-2.51, 1.06, 26.86], [-2.5, 1.06, 24.48], [-6.11, -2.61, 24.48], [-6.1, -2.6, 22.13], [-2.49, 1.03, 22.07], [-2.45, 1.14, 19.65], [-6.09, -2.61, 19.77], [-6.83, -0.41, 29.14], [-1.79, -1.14, 29.22], [-1.79, -1.14, 26.82], [-6.83, -0.41, 26.86], [-6.83, -0.41, 24.48], [-1.78, -1.14, 24.48], [-1.79, -1.14, 22.23], [-6.84, -0.4, 22.1], [-6.9, -0.47, 19.73], [-1.82, -1.01, 18.91], [-3.95, -1.87, 29.14], [-4.67, 0.32, 29.22], [-4.67, 0.33, 26.82], [-3.95, -1.87, 26.86], [-3.95, -1.87, 24.48], [-4.67, 0.32, 24.48], [-4.67, 0.32, 22.1], [-3.93, -1.85, 22.1], [-4.02, -1.8, 19.68], [-4.78, 0.31, 19.85]], "relaxed_positions_A": [[-5.76, 0.0, 6.62], [-4.32, -1.46, 7.45], [-5.76, -1.46, 9.14], [-4.32, -2.93, 9.99], [-5.76, 0.0, 11.67], [-4.32, -1.47, 12.52], [-5.76, -1.47, 14.22], [-4.33, -2.94, 15.07], [-5.77, -2.94, 16.83], [-4.26, -1.52, 17.45], [-2.88, -5.86, 6.62], [-4.32, 1.47, 7.45], [-5.76, 1.47, 9.14], [-4.32, -0.0, 9.99], [-5.76, 2.93, 11.67], [-4.32, 1.47, 12.52], [-5.76, 1.47, 14.21], [-4.32, 0.0, 15.06], [-5.74, -0.02, 16.75], [-4.38, 1.53, 17.44], [-2.88, 0.0, 6.62], [-1.44, -1.46, 7.45], [-2.88, -1.46, 9.14], [-1.44, -2.93, 9.99], [-2.88, 0.0, 11.67], [-1.44, -1.47, 12.52], [-2.88, -1.47, 14.21], [-7.2, 0.0, 15.06], [-2.89, -2.97, 16.76], [-1.44, -1.48, 17.42], [-5.76, -2.93, 6.62], [-4.32, -4.39, 7.45], [-5.76, -4.4, 9.14], [-1.44, -0.0, 9.99], [-5.76, -2.93, 11.67], [-4.32, -4.4, 12.52], [-2.88, 1.47, 14.22], [-1.45, -0.0, 15.05], [-2.9, -0.02, 16.76], [-4.39, -4.44, 17.44], [-2.88, -2.93, 6.62], [-7.2, -1.46, 7.45], [-2.88, -4.4, 9.14], [-7.2, -2.93, 9.99], [-2.88, -2.93, 11.67], [-7.2, -1.47, 12.52], [-2.88, -4.39, 14.21], [-7.2, -2.92, 15.07], [-8.65, -2.92, 16.75], [-7.15, -1.4, 17.46], [-5.08, 2.37, 29.24], [-2.92, -4.23, 29.32], [-2.92, -4.22, 26.91], [-5.08, 2.37, 26.96], [-5.08, 2.37, 24.57], [-2.92, -4.23, 24.57], [-2.92, -4.22, 22.18], [-5.09, 2.36, 22.15], [-5.0, 2.31, 19.8], [-2.93, -4.17, 19.93], [-2.2, 0.9, 29.24], [-5.8, -2.76, 29.32], [-5.8, -2.76, 26.91], [-2.2, 0.9, 26.96], [-2.2, 0.9, 24.57], [-5.8, -2.76, 24.57], [-5.8, -2.77, 22.2], [-2.19, 0.88, 22.16], [-2.12, 0.99, 19.74], [-5.8, -2.77, 19.82], [-6.52, -0.56, 29.24], [-1.48, -1.3, 29.32], [-1.48, -1.29, 26.91], [-6.52, -0.56, 26.96], [-6.52, -0.56, 24.57], [-1.48, -1.29, 24.57], [-1.48, -1.29, 22.33], [-6.53, -0.55, 22.17], [-6.57, -0.64, 19.82], [-1.49, -1.24, 18.86], [-3.64, -2.03, 29.24], [-4.36, 0.17, 29.32], [-4.36, 0.17, 26.91], [-3.64, -2.03, 26.96], [-3.64, -2.03, 24.57], [-4.36, 0.17, 24.57], [-4.36, 0.17, 22.18], [-3.63, -2.01, 22.17], [-3.7, -1.96, 19.79], [-4.42, 0.17, 19.93]], "largest_force_eV_per_A": 0.065}, "run_times": ["structure search with the learned potential PET-MAD and D3 (90 atoms): 111 s on 16 vCPUs (AMD EPYC).", "r²SCAN+rVV10 relaxation of a slab in our DFT code, 3 runs (40 to 90 atoms): 51 to 517 s each on 16 vCPUs (Intel Xeon).", "r²SCAN+rVV10 single point of a slab in our DFT code, 3 runs (40 to 90 atoms): 42 to 367 s each on 16 vCPUs (Intel Xeon)."]}